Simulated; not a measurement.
{"formula": "La9B3C6I5", "space_group": "Pmmn", "property": "relaxed structure and formation energy", "method": {"name": "r²SCAN", "program": "dft", "known_error": "On compounds other than oxides and halides in our tests, it missed measured formation enthalpies by 0.06 eV per atom and volumes by 1.6% on average. Its competing phases and elements may have used any of our builds. Put on one zero, their energies agreed within 0.13 meV per atom in nine of ten, but about one magnetic run in fifty ended in another state."}, "notes": ["A learned potential took the relaxation's first steps, and DFT finished it. No distortion of lower symmetry was looked for, except any that an order of spins or orbitals brings, so the crystal may be unstable against one.", "The values with spin–orbit coupling rest on a further run, with no atom moved. All the others leave it out.", "The hull is built from a list of measured and predicted phases of these elements, in the same method. Most of those were relaxed by a learned potential and then loosely by DFT, which in a few left the potential's cell as it was.", "The states at the Fermi level are averaged over about 0.1 eV.", "A label such as La1 counts that element's sites, in the structure's order.", "Our list of phases has no other structure of this formula, so none was compared."], "structure": {"origin_choice": 2, "cell": {"a": 3.988, "b": 33.889, "c": 8.29}, "sites": [["La", "2a", 0.25, 0.25, 0.0694], ["La", "4e", 0.25, 0.1939, 0.4489], ["La", "4e", 0.25, 0.5091, 0.6836], ["La", "4e", 0.25, 0.5952, 0.422], ["La", "4e", 0.25, 0.6349, 0.8334], ["B", "2b", 0.25, 0.75, 0.7204], ["B", "4e", 0.25, 0.0803, 0.3727], ["C", "4e", 0.25, 0.0437, 0.4704], ["C", "4e", 0.25, 0.1239, 0.3686], ["C", "4e", 0.25, 0.7074, 0.7614], ["I", "2b", 0.25, 0.75, 0.288], ["I", "4e", 0.25, 0.1527, 0.8329], ["I", "4e", 0.25, 0.5487, 0.0699]], "relaxed_in": "r²SCAN", "before_relaxation": {"source": "a calculated one from the Materials Project", "space_group": "Pmmn", "origin_choice": 2, "cell": {"a": 3.98, "b": 33.863, "c": 8.308}, "sites": [["La", "2a", 0.25, 0.25, 0.0648], ["La", "4e", 0.25, 0.1937, 0.4457], ["La", "4e", 0.25, 0.5091, 0.6845], ["La", "4e", 0.25, 0.5952, 0.4228], ["La", "4e", 0.25, 0.6344, 0.837], ["B", "2b", 0.25, 0.75, 0.7223], ["B", "4e", 0.25, 0.0797, 0.3697], ["C", "4e", 0.25, 0.0433, 0.4702], ["C", "4e", 0.25, 0.1237, 0.3666], ["C", "4e", 0.25, 0.7071, 0.7638], ["I", "2b", 0.25, 0.75, 0.292], ["I", "4e", 0.25, 0.1529, 0.83], ["I", "4e", 0.25, 0.5487, 0.0702]]}}, "values": {"formation_energy_eV_per_atom": -0.958, "energy_above_hull_meV_per_atom": 0, "cohesive_energy_eV_per_atom": 5.56, "band_gap_eV": 0.0, "states_at_fermi_level_per_eV_per_atom": 0.43, "unenhanced_sommerfeld_coefficient_mJ_per_K2_per_mol_of_atoms": 1.02, "density_g_per_cm3": 5.9, "volume_Å3_per_atom": 24.36, "magnetic_order": "none", "formation_energy_with_spin_orbit_eV_per_atom": -0.953, "band_gap_with_spin_orbit_eV": 0.0, "states_at_fermi_level_with_spin_orbit_per_eV_per_atom": 0.43, "dimensions_of_bonding": 3, "is_polar": false, "nearest_neighbours_Å": {"B–C": 1.48, "La–C": 2.46, "La–B": 2.65, "La–I": 3.32}, "neighbours": {"La1": "2 B at 2.65 Å, 4 C at 2.83 Å, 4 I (2 at 3.57 and 2 at 3.84 Å) and 4 La (2 at 3.68 and 2 at 3.99 Å)", "La2": "3 C (1 at 2.46 and 2 at 2.69 Å), 3 B (2 at 3.09 and 1 at 3.90 Å), 3 I (1 at 3.48 and 2 at 3.51 Å) and 8 La at 3.67 to 4.04 Å", "La3 and La5": "3 C at 2.51 to 2.64 Å, 2 B at 3.16 to 3.21 Å and 3 I at 3.46 to 3.52 Å", "La4": "2 B at 2.67 Å, 4 C (2 at 2.80 and 2 at 2.82 Å), 3 I (1 at 3.32 and 2 at 3.50 Å) and 8 La at 3.64 to 4.15 Å", "B1 and B2": "2 C at 1.48 Å (148 to 153° apart) and 2 La at 2.65 to 2.67 Å", "C1, C2 and C3": "1 B at 1.48 Å and 5 La at 2.46 to 2.83 Å", "I1 and I2": "6 La at 3.46 to 3.84 Å", "I3": "5 La at 3.32 to 3.52 Å"}, "lowest_mixture_of_other_formulas": [{"formula": "La2C2I", "space_group": "C2/c", "share_of_atoms": 0.438, "formation_energy_eV_per_atom": -0.909, "structure_is_by_analogy": true}, {"formula": "La6B2C3I3", "space_group": "P2/m", "share_of_atoms": 0.4, "formation_energy_eV_per_atom": -0.916, "structure_is_by_analogy": true}, {"formula": "La4B4I5", "space_group": "C2/m", "share_of_atoms": 0.115, "formation_energy_eV_per_atom": -1.324, "structure_is_from": "the Materials Project"}, {"formula": "LaB4", "space_group": "P4/mbm", "share_of_atoms": 0.048, "formation_energy_eV_per_atom": -0.623, "structure_is_from": "the Materials Project"}], "energy_above_that_mixture_meV_per_atom": -12}, "notes_on_the_results": {"notes": ["Through its 3 to 4 C and 3 to 4 I, each La shares faces with 0 to 4 La, edges with 6 to 9 La, and corners with 6 to 12 La. That count leaves out B.", "The formation energy is relative to double hcp La, α-rhombohedral B, graphite and solid I₂.", "The relaxed crystal is itself among the listed phases, one from the Materials Project, and the Materials Project or the COD lists a sample in its space group.", "No lower state came from starting with parallel or opposed spins."]}, "run_times": {"relaxation_and_ground_state": ["The learned potential PET-MAD, first guess at the structure, which DFT may not use (46 atoms): 20 s on 4 vCPUs (AMD EPYC).", "r²SCAN single point, 17 runs: from 16 s (46 atoms, 36 k-points, light settings) to 84 s (46 atoms, 36 k-points, spin-polarised, light settings) on 16 vCPUs (AMD EPYC), summing to 17 min.", "r²SCAN relaxation (46 atoms, 40 k-points, 7 steps): 58 s on 16 vCPUs (AMD EPYC).", "r²SCAN single point with band energies (46 atoms, 40 k-points, bands at 80 k-points): 2.0 min on 16 vCPUs (Intel Xeon).", "r²SCAN single point with density of states (46 atoms, 24 k-points, 192-point k-mesh for the density of states): 60 s on 16 vCPUs (AMD EPYC).", "r²SCAN+SOC single point with density of states (46 atoms, 24 k-points, 192-point k-mesh for the density of states): 4.8 min on 16 vCPUs (AMD EPYC).", "Together these used 6.8 vCPU-hours."]}}